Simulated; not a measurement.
{"formula": "ZnCN2", "space_group": "R-3m", "property": "lattice thermal conductivity", "of": {"temperature_K": 300}, "method": {"name": "the phonons' Boltzmann equation with three-phonon, four-phonon and isotope scattering, and wave-like tunnelling between branches, on forces from r²SCAN", "program": "The DFT code, phono3py 4.13 and FourPhonon 1.3, with our own scripts for the force constants", "known_error": "In our test of r²SCAN near 300 K on 7 crystals with such strongly damped phonons, it was typically a factor of 1.4 from the measured value, and mostly too low."}, "notes": ["The crystal is taken as perfectly ordered, and any mixing of its elements on one kind of site, as in a solid solution, would usually lower the conductivity, and greatly if their masses differ widely.", "The conductivity is a mean over directions, for the perfect lattice as it is at 0 K, whether or not that survives to this temperature.", "The force constants were fitted to the forces in 108 randomly displaced supercells, with Born charges found by perturbation theory with r²SCAN.", "The strongest bonds set the cubic forces' share, which says little of a loosely held atom.", "The carriers' medians are weighted by the heat that each mode carries, and that of the free path needn't be the product of the other two. These medians follow whichever modes still carry the heat, so more scattering can raise them.", "Branches are counted from the lowest at each wavevector.", "The phonons' mesh has 4,335 wavevectors, and a listed mode's share of the heat is that of all its equivalent wavevectors together. The modes nearest Γ also stand for the longer waves that the mesh misses, so their shares, and those of the lowest frequencies, depend on the mesh. The four-phonon rates are sampled at random, so the lifetime and share of a mode that is scattered mostly that way can be far off.", "Tunnelling between branches is in the conductivity, and is left out of the shares of the heat and of the medians.", "The grains' walls are taken to scatter every phonon. The values by axis within one grain have the bulk crystal's tunnelling.", "Wavevectors q are in the reciprocal axes of the conventional cell.", "The remaining notes are on the crystal's structure and ground state.", "The gap in r²SCAN is typically 20 to 30% too narrow, by our tests."], "caution": "Some of these results are doubtful; see the notes after them.", "values": {"conductivity_W_per_m_K": 5.0, "conductivity_by_axis_W_per_m_K": {"a": 3.8, "b": 3.8, "c": 7.4}, "isotopically_pure_conductivity_W_per_m_K": 5.1, "conductivity_in_100_nm_grains_W_per_m_K": 3.9, "conductivity_by_axis_within_one_100_nm_grain_W_per_m_K": {"a": 3.2, "b": 3.2, "c": 5.2}, "frequency_below_which_heat_is_carried_in_100_nm_grains_cm-1": {"50%": 99, "90%": 256}, "percent_of_heat_by_the_lowest_three_branches_in_100_nm_grains": 75, "lattice_thermal_diffusivity_mm2_per_s": 1.9, "isochoric_heat_capacity_MJ_per_m3_K": 2.66, "heat_carriers": {"median_free_path_nm": 13, "median_speed_km_per_s": 4.1, "median_lifetime_ps": 3.0, "percent_of_heat_capacity_that_carries_half_the_heat": 1.0}, "frequency_below_which_heat_is_carried_cm-1": {"50%": 77, "90%": 236}, "percent_of_heat_by_frequency_cm-1": {"0 to 50": 33, "50 to 100": 30, "100 to 150": 14, "150 to 200": 9, "200 to 250": 7, "250 to 300": 4, "over 300": 4}, "percent_of_heat_by_branch": {"1": 19, "2": 32, "3": 31, "4": 4, "5": 6, "6": 3, "7 to 12": 5}, "modes_that_carry_the_most_heat": [{"branch": 3, "at": "q = (0, 0, 1/5)", "equivalent_wavevectors": 2, "frequency_cm-1": 47, "speed_km_per_s": 9.7, "lifetime_ps": 37, "percent_of_heat": 4.6}, {"branch": 2, "at": "q = (0, 2/17, 1/5)", "equivalent_wavevectors": 6, "frequency_cm-1": 48, "speed_km_per_s": 6.6, "lifetime_ps": 24, "percent_of_heat": 3.7}, {"branch": 3, "at": "q = (1/17, 0, 1/5)", "equivalent_wavevectors": 6, "frequency_cm-1": 54, "speed_km_per_s": 7.2, "lifetime_ps": 14, "percent_of_heat": 3.6}, {"branch": 2, "at": "q = (1/17, 1/17, 1/5)", "equivalent_wavevectors": 12, "frequency_cm-1": 46, "speed_km_per_s": 5.3, "lifetime_ps": 16, "percent_of_heat": 3.5}, {"branch": 3, "at": "q = (0, 1/17, 1/5)", "equivalent_wavevectors": 6, "frequency_cm-1": 53, "speed_km_per_s": 7.2, "lifetime_ps": 14, "percent_of_heat": 3.3}, {"branch": 3, "at": "q = (1/17, 0, 0)", "equivalent_wavevectors": 6, "frequency_cm-1": 43, "speed_km_per_s": 6.1, "lifetime_ps": 14, "percent_of_heat": 3.2}, {"branch": 2, "at": "q = (0, 1/17, 1/5)", "equivalent_wavevectors": 6, "frequency_cm-1": 38, "speed_km_per_s": 4.4, "lifetime_ps": 21, "percent_of_heat": 2.0}, {"branch": 1, "at": "q = (1/17, 0, 0)", "equivalent_wavevectors": 6, "frequency_cm-1": 10, "speed_km_per_s": 1.9, "lifetime_ps": 88, "percent_of_heat": 1.9}], "heat_capacity_weighted_anharmonic_linewidth_percent_of_frequency": 6.7, "cubic_forces_at_classical_thermal_displacements_percent_of_harmonic": 16, "four_phonon_percent_of_heat_carrying_phonons_scattering": 18, "tunnelling_percent_of_conductivity": 11}, "structure": {"cell": {"a": 3.238, "c": 14.001}, "sites": [["Zn", "3a", 0, 0, 0], ["C", "3b", 0, 0, 0.5], ["N", "6c", 0, 0, 0.4125]], "relaxed_in": "r²SCAN", "starting_structure": "a calculated one from the Open Quantum Materials Database"}, "ground_state": {"method": "r²SCAN", "program": "dft", "energy_above_hull_meV_per_atom": 52, "magnetic_order": "none"}, "notes_on_the_results": {"notes": ["The conductivity would be 22% higher without four-phonon scattering, and unchanged in the relaxation-time approximation.", "Our own correction for the longest sound waves, which phono3py's mesh samples poorly, gives 9% of the conductivity.", "Tunnelling isn't calculated again for the mean values without four-phonon scattering, with one isotope of each element and in grains, but is held at 0.56 W/(m K).", "By the fitted force constants, the lowest optical mode at Γ is 179 cm⁻¹, moving the atoms mostly perpendicular to c, with 39% of its kinetic energy on N, 38% on Zn and 23% on C; and the lowest mode of the waves that double the cell, at q = (0, 0, 3/2), is 44 cm⁻¹, moving the atoms mostly perpendicular to c, with 72% of its kinetic energy on Zn and 28% on N.", "At 300 K its phonons are strongly damped. Heat then also shifts their frequencies, which is left out, and can change the value by a third or more.", "A separate calculation of its harmonic spectrum, by frozen waves, found no imaginary mode at its own wavevectors.", "The remaining notes are on the crystal's structure and ground state.", "The crystal lies 52 meV per atom above another structure of this formula, a measured one (COD 2011885) in space group I-42d."]}, "run_times": {"this_property": ["Drawing of randomly displaced supercells: 1 s on 4 vCPUs (Intel Xeon).", "r²SCAN single point, 112 runs: from 4 s (16 atoms, 18 k-points) to 18 s (28 atoms, 18 k-points) on 4 vCPUs (AMD EPYC), summing to 19 min.", "r²SCAN DFPT permittivity and Born charges with their ground state (4 atoms, 196 k-points, further k-points of its own for the field's response): 9 s on 4 vCPUs (AMD EPYC).", "phono3py and FourPhonon, phonon Boltzmann transport with three-phonon scattering and randomly sampled four-phonon processes, after a fit of force constants to given forces (4 atoms, 4,335 three-phonon q-points): 4.5 min on 16 vCPUs (Intel Xeon).", "Together these used 2.5 vCPU-hours."]}}